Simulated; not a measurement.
{"formula": "BiMg2AlO6", "space_group": "R3", "property": "relaxed structure and formation energy", "method": {"name": "r²SCAN", "program": "dft", "known_error": "On oxides and halides in our tests, it missed measured formation enthalpies by 0.07 eV per atom and volumes by 1% on average. Its competing phases and elements may have used any of our builds. Put on one zero, their energies agreed within 0.13 meV per atom in nine of ten, but about one magnetic run in fifty ended in another state."}, "notes": ["A learned potential took the relaxation's first steps, and DFT finished it. No distortion of lower symmetry was looked for, except any that an order of spins or orbitals brings, so the crystal may be unstable against one.", "The values with spin–orbit coupling rest on a further run, with no atom moved. All the others leave it out. In our tests on four compounds of Pb, formation energies lay 0.12 eV per atom below measured enthalpies on average without the coupling, and 0.03 below with it.", "The hull is built from a list of measured and predicted phases of these elements, in the same method. Most of those were relaxed by a learned potential and then loosely by DFT, which in a few left the potential's cell as it was.", "Without spin–orbit coupling, which lowers free atoms of Tl, Pb, Bi and Po, the cohesive energy is too high.", "A label such as Mg1 counts that element's sites, in the structure's order.", "The formation energy is relative to rhombohedral Bi, hcp Mg, fcc Al and O₂ molecules.", "Our list of phases has no other structure of this formula, so none was compared.", "The gap in r²SCAN is typically 20 to 30% too narrow, by our tests."], "values": {"formation_energy_eV_per_atom": -2.317, "energy_above_hull_meV_per_atom": 50, "cohesive_energy_eV_per_atom": 4.95, "band_gap_eV": 2.13, "gap_is_direct": false, "least_direct_gap_eV": 2.21, "density_g_per_cm3": 5.97, "volume_Å3_per_atom": 10.59, "magnetic_order": "none", "formation_energy_with_spin_orbit_eV_per_atom": -2.271, "band_gap_with_spin_orbit_eV": 2.15, "least_direct_gap_with_spin_orbit_eV": 2.23, "dimensions_of_bonding": 3, "is_polar": true, "nearest_neighbours_Å": {"Al–O": 1.89, "Mg–O": 2.02, "Bi–O": 2.07}, "neighbours": {"Bi": "6 O (3 at 2.07 and 3 at 2.17 Å) [BiO₆ octahedron, angles 80 to 101°]", "Mg1": "6 O (3 at 2.02 and 3 at 2.16 Å) [MgO₆ octahedron, angles 79 to 106°]", "Mg2": "6 O (3 at 2.04 and 3 at 2.16 Å) [MgO₆ octahedron, angles 73 to 105°]", "Al": "6 O (3 at 1.89 and 3 at 2.00 Å) [AlO₆ octahedron, angles 80 to 100°]", "O1": "1 Al at 1.89 Å, 2 Mg at 2.04 and 2.16 Å and 1 Bi at 2.17 Å", "O2": "1 Al at 2.00 Å, 2 Mg at 2.02 and 2.16 Å and 1 Bi at 2.07 Å"}, "shortest_distances_of_other_pairs_Å": {"Bi–Mg": 2.87, "Mg–Al": 2.91, "Mg–Mg": 3.73, "Bi–Al": 3.75}, "lowest_mixture_of_other_formulas": [{"formula": "Bi2Mg4O9", "space_group": "P-3c1", "share_of_atoms": 0.562, "formation_energy_eV_per_atom": -2.036, "structure_is_from": "Alexandria"}, {"formula": "MgAl2O4", "space_group": "Fd-3m", "share_of_atoms": 0.35, "formation_energy_eV_per_atom": -3.254, "structure_is_from": "the Materials Project"}, {"formula": "BiO2", "space_group": "C2/c", "share_of_atoms": 0.075, "formation_energy_eV_per_atom": -1.1, "structure_is_from": "the Materials Project"}, {"formula": "O2", "space_group": "C2/m", "share_of_atoms": 0.013, "formation_energy_eV_per_atom": -0.028, "structure_is_from": "the Materials Project"}], "energy_above_that_mixture_meV_per_atom": 50}, "structure": {"cell": {"a": 5.16, "c": 13.778}, "sites": [["Bi", "3a", 0, 0, 0], ["Mg", "3a", 0, 0, 0.2084], ["Mg", "3a", 0, 0, 0.7125], ["Al", "3a", 0, 0, 0.5014], ["O", "9b", 0.0078, 0.641, 0.7715], ["O", "9b", 0.0443, 0.3807, 0.2651]], "relaxed_in": "r²SCAN", "before_relaxation": {"source": "a calculated one from the Alexandria database", "space_group": "R3", "cell": {"a": 5.232, "c": 13.97}, "sites": [["Bi", "3a", 0, 0, 0], ["Mg", "3a", 0, 0, 0.2084], ["Mg", "3a", 0, 0, 0.713], ["Al", "3a", 0, 0, 0.5016], ["O", "9b", 0.0071, 0.6418, 0.7727], ["O", "9b", 0.0482, 0.3812, 0.2654]]}}, "notes_on_the_results": {"notes": ["Through its 6 O, Bi shares a face with 1 Mg, edges with 3 Mg, and corners with 3 Mg and 6 Al. Through its 6 O, Mg1 shares a face with 1 Bi, edges with 3 Al, and corners with 3 Bi and 6 Mg (Mg–O–Mg 125 to 131°). Through its 6 O, Mg2 shares a face with 1 Al, edges with 3 Bi, and corners with 6 Mg (Mg–O–Mg 125 to 131°) and 3 Al. Through its 6 O, Al shares a face with 1 Mg, edges with 3 Mg, and corners with 6 Bi and 3 Mg.", "No moments survive from a start with parallel spins.", "The band gap is indirect, from a point near k = (0.14, 0.14, 0) to Γ. The least direct gap lies at Γ. Here k is in the reciprocal axes of the conventional cell."]}, "run_times": {"relaxation_and_ground_state": ["The learned potential PET-MAD, first guess at the structure, which DFT may not use (10 atoms): 14 s on 4 vCPUs (AMD EPYC).", "r²SCAN single point, 3 runs (10 atoms): from 6 s (4×4×4 k-mesh) to 10 s (7×7×7 k-mesh) on 4 vCPUs (AMD EPYC), summing to 24 s.", "r²SCAN relaxation (10 atoms, 98 k-points, 5 steps): 8 s on 4 vCPUs (AMD EPYC).", "r²SCAN single point with band energies, 2 runs (10 atoms, 98 k-points): 7 s (bands at 18 k-points) and 12 s (bands at 91 k-points) on 4 vCPUs (AMD EPYC).", "r²SCAN+SOC single point with band energies (10 atoms, 4×4×4 k-mesh, bands at 11 k-points): 12 s on 4 vCPUs (AMD EPYC).", "Together these used 5.1 vCPU-minutes."]}}